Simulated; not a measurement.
{"formula": "Ba2MgAu3Sb4", "space_group": "P-4m2", "property": "Bader charges", "method": {"name": "r²SCAN+rVV10, with Bader's analysis of the density", "program": "our DFT code", "known_error": "In our tests on over 100 crystals, our DFT code's and VASP's mean charges of an element differed by 0.01 e in the median, and by about 0.3 e at most, in perchlorates, where our DFT code's match a calculation with all the electrons."}, "notes": ["Sites are numbered by element in the order of the structure's list, and are given only where an element's atoms differ by 0.05 e or more.", "A Bader charge is not an oxidation state: in a salt it's usually smaller, and in an alloy it also counts how the atoms share the space.", "Our own script averages the atoms' charges, and gives any maximum of the density on a bond between two like atoms of a non-metal or metalloid to those atoms.", "Electrons between the atoms, as in an electride, count as an atom's unless the density has a maximum there.", "The values leave out spin–orbit coupling."], "structure": {"cell": {"a": 4.834, "c": 11.521}, "sites": [["Ba", "2g", 0, 0.5, 0.2557], ["Mg", "1a", 0, 0, 0], ["Au", "1b", 0.5, 0.5, 0], ["Au", "2g", 0, 0.5, 0.6287], ["Sb", "1c", 0.5, 0.5, 0.5], ["Sb", "1d", 0, 0, 0.5], ["Sb", "2g", 0, 0.5, 0.8643]], "relaxed_in": "r²SCAN+rVV10", "starting_structure": "a calculated one from the Alexandria database"}, "values": {"mean_charges_e": {"Ba": 1.33, "Mg": 1.55, "Au": -0.79, "Sb": -0.46}, "charges_of_unlike_sites_e": {"Sb1": 0.02, "Sb2": 0.01, "Sb3": -0.94}, "mean_basin_volumes_Å3": {"Ba": 27.5, "Mg": 7.5, "Au": 27.1, "Sb": 31.3}}, "ground_state": {"method": "r²SCAN+rVV10", "program": "our DFT code", "energy_above_hull_meV_per_atom": 53, "magnetic_order": "none"}, "run_times": {"this_property": ["Our DFT code, r²SCAN+rVV10 single point with Bader charges (10 atoms, 300 k-points): 50 s on 4 vCPUs (AMD EPYC)."]}}